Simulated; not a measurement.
{"series": "Binding of Cl⁻, to give Fe(III) with n × chloride, at a net charge of +3 − n", "what_changes": "the number of ligands, n", "about": "These values are gathered from the members' own records, and the series may have further members that aren't given here. A pair of members is compared in the methods that have both. The methods disagree on it if two put it in opposite orders, each by more than any stated margin, and it's otherwise too close to tell if one is within that margin. Signs are counted likewise. A percentage is null where the mean size is within the margin. Agreement between methods doesn't show that they're right.", "quantities": [{"quantity": "log₁₀ K of binding, with 12 outer waters", "methods_and_checks": ["Single points in def2-TZVPD and SMD water, with any CCSD(T) in a local approximation (DLPNO) and near its basis limit, on B3LYP-D4's structures and vibrations of the lowest forms that a learned potential proposed, at 25 °C. Any CCSD(T) has ωB97M-V's outer waters. All methods share their arrangements, which scatter by about 6 kJ/mol a solute, so small differences between members may be chance. Against 553 binding constants that were measured, or follow from measured constants, ωB97M-V's values with 12 outer waters were 2.5 powers of ten off on average (50% of their mean size), with a mean error of +1.8. The other methods' average misses were: PBE0-D3(BJ) 3.3, r²SCAN-D4 2.9, CCSD(T) 2.5 (on 131). Between like-charged cases that differ only in the ion or the ligand, the 2741 changes were off by 67% of their measured mean size, and 92% of the 1754 of a power of ten or more had the right sign. Within one oxidation state, the 2708 changes were off by 67% of their measured mean size, and 92% of the 1736 of a power of ten or more had the right sign. The check of ωB97M-V, whose marks were 2 powers of ten, 50% and 85%, was missed."], "members": [{"member": "n = 1", "note": "[Fe(H₂O)₆]³⁺ + Cl⁻ ⇌ [FeCl(H₂O)₅]²⁺ + H₂O.", "ωB97M-V": 0.5, "PBE0-D3(BJ)": 1.1, "r²SCAN-D4": 0.8}, {"member": "n = 2", "note": "[FeCl(H₂O)₅]²⁺ + Cl⁻ ⇌ [FeCl₂(H₂O)₄]⁺ + H₂O.", "ωB97M-V": -2.7, "PBE0-D3(BJ)": -2.3, "r²SCAN-D4": -1.8}, {"member": "n = 3", "note": "[FeCl₂(H₂O)₄]⁺ + Cl⁻ ⇌ [FeCl₃(H₂O)₃] + H₂O.", "ωB97M-V": 2.1, "PBE0-D3(BJ)": 2.1, "r²SCAN-D4": 1.9}, {"member": "n = 4", "note": "[FeCl₃(H₂O)₃] + Cl⁻ ⇌ [FeCl₄]⁻ + 3 H₂O.", "ωB97M-V": -7.4, "PBE0-D3(BJ)": -3.3, "r²SCAN-D4": -4.8}, {"member": "n = 5", "note": "[FeCl₄]⁻ + Cl⁻ + H₂O ⇌ [FeCl₅(H₂O)]²⁻.", "ωB97M-V": -1.9, "PBE0-D3(BJ)": -6.4, "r²SCAN-D4": -6.1}, {"member": "n = 6", "note": "[FeCl₅(H₂O)]²⁻ + Cl⁻ ⇌ [FeCl₆]³⁻ + H₂O.", "ωB97M-V": -6.0, "PBE0-D3(BJ)": -5.2, "r²SCAN-D4": -6.5}], "agreement": {"margin": 0.5, "all methods": {"on_each_member's_sign": {"agree": 5, "disagree": 0, "too_close_to_tell": 1}, "on_each_pair's_order": {"agree": 11, "disagree": 4}}, "PBE0-D3(BJ) against ωB97M-V": {"on_each_member's_sign": {"agree": 5, "disagree": 0, "too_close_to_tell": 1}, "on_each_pair's_order": {"agree": 11, "disagree": 4}, "mean_difference": 0.233, "mean_absolute_difference_as_percent_of_the_mean_size": 50.5, "mean_absolute_difference_in_changes_between_members_as_percent_of_their_mean_size": 67.3}, "r²SCAN-D4 against ωB97M-V": {"on_each_member's_sign": {"agree": 5, "disagree": 0, "too_close_to_tell": 1}, "on_each_pair's_order": {"agree": 11, "disagree": 3, "too_close_to_tell": 1}, "mean_difference": -0.183, "mean_absolute_difference_as_percent_of_the_mean_size": 42.2, "mean_absolute_difference_in_changes_between_members_as_percent_of_their_mean_size": 57.1}}}, {"quantity": "log₁₀ K of binding, with no outer waters", "methods_and_checks": ["Single points in def2-TZVPD and SMD water, with any CCSD(T) in a local approximation (DLPNO) and near its basis limit, on B3LYP-D4's structures and vibrations of the lowest forms that a learned potential proposed, at 25 °C. Each species' form was chosen by ωB97M-V, allowing for outer waters, and so needn't be its lowest without them, or in another method. Against 553 binding constants that were measured, or follow from measured constants, ωB97M-V's values with no outer waters were 9.3 powers of ten off on average (185% of their mean size), with a mean error of +9.3. The other methods' average misses were: PBE0-D3(BJ) 10.0, r²SCAN-D4 10.1, LC-ωPBE-D3(BJ) 10.4, CCSD(T) 9.1 (on 188). Between like-charged cases that differ only in the ion or the ligand, the 2741 changes were off by 121% of their measured mean size, and 93% of the 1754 of a power of ten or more had the right sign. Within one oxidation state, the 2708 changes were off by 120% of their measured mean size, and 93% of the 1736 of a power of ten or more had the right sign. The check of ωB97M-V, whose marks were 2 powers of ten, 50% and 85%, was missed."], "members": [{"member": "n = 1", "note": "[Fe(H₂O)₆]³⁺ + Cl⁻ ⇌ [FeCl(H₂O)₅]²⁺ + H₂O.", "ωB97M-V": 14.5, "PBE0-D3(BJ)": 15.8, "r²SCAN-D4": 16.9, "LC-ωPBE-D3(BJ)": 15.4}, {"member": "n = 2", "note": "[FeCl(H₂O)₅]²⁺ + Cl⁻ ⇌ [FeCl₂(H₂O)₄]⁺ + H₂O.", "ωB97M-V": 11.2, "PBE0-D3(BJ)": 12.3, "r²SCAN-D4": 12.9, "LC-ωPBE-D3(BJ)": 12.1}, {"member": "n = 3", "note": "[FeCl₂(H₂O)₄]⁺ + Cl⁻ ⇌ [FeCl₃(H₂O)₃] + H₂O.", "ωB97M-V": 9.9, "PBE0-D3(BJ)": 10.7, "r²SCAN-D4": 10.9, "LC-ωPBE-D3(BJ)": 10.6}, {"member": "n = 4", "note": "[FeCl₃(H₂O)₃] + Cl⁻ ⇌ [FeCl₄]⁻ + 3 H₂O.", "ωB97M-V": 11.0, "PBE0-D3(BJ)": 13.8, "r²SCAN-D4": 13.1, "LC-ωPBE-D3(BJ)": 14.2}, {"member": "n = 5", "note": "[FeCl₄]⁻ + Cl⁻ + H₂O ⇌ [FeCl₅(H₂O)]²⁻.", "ωB97M-V": -5.5, "PBE0-D3(BJ)": -7.1, "r²SCAN-D4": -7.0, "LC-ωPBE-D3(BJ)": -8.1}, {"member": "n = 6", "note": "[FeCl₅(H₂O)]²⁻ + Cl⁻ ⇌ [FeCl₆]³⁻ + H₂O.", "ωB97M-V": -4.5, "PBE0-D3(BJ)": -4.8, "r²SCAN-D4": -5.3, "LC-ωPBE-D3(BJ)": -4.9}], "agreement": {"margin": 0.5, "all methods": {"on_each_member's_sign": {"agree": 6, "disagree": 0}, "on_each_pair's_order": {"agree": 14, "disagree": 0, "too_close_to_tell": 1}}, "PBE0-D3(BJ) against ωB97M-V": {"on_each_member's_sign": {"agree": 6, "disagree": 0}, "on_each_pair's_order": {"agree": 14, "disagree": 0, "too_close_to_tell": 1}, "mean_difference": 0.683, "mean_absolute_difference_as_percent_of_the_mean_size": 14.0, "mean_absolute_difference_in_changes_between_members_as_percent_of_their_mean_size": 18.3}, "r²SCAN-D4 against ωB97M-V": {"on_each_member's_sign": {"agree": 6, "disagree": 0}, "on_each_pair's_order": {"agree": 14, "disagree": 0, "too_close_to_tell": 1}, "mean_difference": 0.817, "mean_absolute_difference_as_percent_of_the_mean_size": 16.8, "mean_absolute_difference_in_changes_between_members_as_percent_of_their_mean_size": 19.5}, "LC-ωPBE-D3(BJ) against ωB97M-V": {"on_each_member's_sign": {"agree": 6, "disagree": 0}, "on_each_pair's_order": {"agree": 14, "disagree": 0, "too_close_to_tell": 1}, "mean_difference": 0.45, "mean_absolute_difference_as_percent_of_the_mean_size": 15.4, "mean_absolute_difference_in_changes_between_members_as_percent_of_their_mean_size": 22.3}}}, {"quantity": "the product's shortest bond from the centre to that ligand, in Å", "methods_and_checks": ["B3LYP-D4 in C-PCM water, with no outer waters. Each species' form was chosen by ωB97M-V, allowing for outer waters, and so needn't be its lowest without them, or in another method."], "members": [{"member": "n = 1", "note": "In [FeCl(H₂O)₅]²⁺.", "B3LYP-D4": 2.225}, {"member": "n = 2", "note": "In [FeCl₂(H₂O)₄]⁺.", "B3LYP-D4": 2.259}, {"member": "n = 3", "note": "In [FeCl₃(H₂O)₃].", "B3LYP-D4": 2.292}, {"member": "n = 4", "note": "In [FeCl₄]⁻.", "B3LYP-D4": 2.231}, {"member": "n = 5", "note": "In [FeCl₅(H₂O)]²⁻.", "B3LYP-D4": 2.325}, {"member": "n = 6", "note": "In [FeCl₆]³⁻.", "B3LYP-D4": 2.458}]}]}